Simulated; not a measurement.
{"conductor": "NiAl (CsCl type)", "boundary": "Σ9 (221)[1-10] symmetric tilt boundary", "disorientation_deg": 38.9, "guest": "Ru in place of Al", "series": ["The resistance that guests add to the Σ9 (221)[1-10] symmetric tilt boundary of NiAl (CsCl type)", "The resistance that Ru adds to conductors' grain boundaries"], "method": "Landauer transmission at zero bias between two semi-infinite perfect crystals, from plane-wave PAW DFT in our DFT code, in r²SCAN, PBEsol and LAK (the meta-GGA of Lebeda, Aschebrock and Kümmel), all on one structure. The junction's potential comes from a slab of 102 atoms, with about 15 Å or more of each crystal, k-points that span 38 Å or more, a Gaussian smearing of 0.1 eV and no search for lower electronic states. Each crystal's potential comes from a bulk run of its own. The plane waves fade out smoothly around 480 eV in r²SCAN, 360 eV in PBEsol and 570 eV in LAK. The conductance per area, G, is averaged over the electrons' energies at 300 K, with the atoms at rest, and is summed over 606 inequivalent k-points in r²SCAN, which the program refined. With G₁ and G₂ the perfect crystals' ballistic conductances, the specific resistance is 1/G − (1/G₁ + 1/G₂)/2, a formula that takes the arriving electrons' directions to be randomised. 1 fΩ m² is 10⁻¹⁵ Ω m². Those sizes and methods are of the cell with 4.06 guests per nm². The clean boundary has the same cutoffs, in its own repeat.", "structure_found_by": "The clean boundary is flat, ordered and at 0 K. 5,180 trials on interatomic potentials, ranked by the learned potential PET-MAD, proposed its forms, at the crystal's own composition. r²SCAN relaxed the best in a periodic bicrystal, whose boundaries are about 14 Å apart, and this is the lowest that ended soundly, or the simplest that ties with it. It was then set between two perfect crystals at r²SCAN's lattice, which were held at the offset of that bicrystal's grains, and r²SCAN relaxed the 20 Å between them again, in a slab with about 7 Å or more of each. At 1.35 guests per nm², a learned potential proposed the guest's sites, r²SCAN relaxed 6 of them, and the lowest sound one was taken. Each denser cell starts from that site in a smaller repeat, with no new search, so it needn't be the lowest form at its coverage, and whether it would form wasn't calculated. Every cell was relaxed as a bicrystal with guests at one of its two boundaries, whose grains could part and slide, and then between perfect crystals as the clean one was. The guests are an ordered array, and not a random one. The dilute guest had no moment over 0.1 μB, so no cell has spin.", "tests": "On 15 ordered grain boundaries in 11 conductors, 25 Å of each crystal in the slab changed the resistance by at most 0.5%. Relaxing a region about 10 Å thicker around each of those boundaries changed its resistance by at most 2%. As a second code, SIESTA with TBtrans repeated 200 of our smaller ordered boundaries in PBEsol, on the same structures and by the same formula. Of those, 95 had a guest, and 183 were drawn at random. It gave no result on 2 more. Our DFT code's whole resistance differed from SIESTA's by a median 1.3%, and by at most 20%. In seven null tests, in which the guest was the host's own atom in a shaken supercell, the resistance came within 1.5% of the clean boundary's, and our margin for a real change is twice that. Without the refined run, what the guests add in the main method moved by a median 0.2% of the clean boundary's resistance, and by at most 3%, in 51 cells of 19 cases. A null test at copper's coherent twin was then 3.6% off, so without that run the margin is 7% at a boundary that reflects under a tenth.", "lab_check": "We found no usable measurement of what a known amount of an impurity adds to a boundary's resistance. On elemental metals' clean boundaries this method missed its lab check, as in earlier studies, since real polycrystals resisted up to several times as much.", "doubts": ["Some of these results are doubtful; see the notes after them."], "the_dilute_site": {"about": "In r²SCAN, PBEsol and RPBE, on r²SCAN's structures, scaled to each method's lattice, at a fixed length and at 0 K. A negative energy favours the boundary over the guest's lowest such site in the bulk. In 20 tests, twice the area moved such an energy by about 0.04 eV on average (3 to 6% of the mean size), and by 0.2 eV at most. The lab check above isn't of these energies.", "sort": "in place of Al", "distance_from_the_boundary's_plane_A": 1.66, "segregation_energy_eV": {"r²SCAN": -0.97, "PBEsol": -0.8, "RPBE": -0.82}}, "by_coverage": [{"guests_per_nm2": 1.35, "guests'_spacing_along_their_rows_and_between_those_A": [8.6, 8.6], "doubts": ["Some of these results are doubtful; see the notes after them."], "results": {"r²SCAN": {"specific_resistance_fOhm_m2": 1.24, "conductance_per_fOhm_m2": 0.459, "perfect_crystal's_ballistic_conductance_per_fOhm_m2": 1.06, "percent_of_channels_reflected": 56.7, "program's_estimate_of_the_k_sum's_error_in_the_conductance_percent": 0.7}, "PBEsol": {"specific_resistance_fOhm_m2": 1.18, "conductance_per_fOhm_m2": 0.4728, "perfect_crystal's_ballistic_conductance_per_fOhm_m2": 1.06, "percent_of_channels_reflected": 55.6, "program's_estimate_of_the_k_sum's_error_in_the_conductance_percent": 0.7}, "LAK": {"specific_resistance_fOhm_m2": 1.3, "conductance_per_fOhm_m2": 0.4451, "perfect_crystal's_ballistic_conductance_per_fOhm_m2": 1.06, "percent_of_channels_reflected": 57.9, "program's_estimate_of_the_k_sum's_error_in_the_conductance_percent": 0.8}}, "clean_boundary's_specific_resistance_fOhm_m2": {"r²SCAN": 1.11, "PBEsol": 1.06, "LAK": 1.18}, "added_resistance_fOhm_m2": {"r²SCAN": 0.12, "PBEsol": 0.11, "LAK": 0.12}, "added_as_percent_of_the_clean": {"r²SCAN": 11, "PBEsol": 11, "LAK": 10}, "agreement": "All 3 methods with a value have it raise the resistance, by 10% to 11%.", "in_r²SCAN": {"guest's_neighbours_within_1.25_times_its_shortest_bonds_A": {"Al": [2.51, 2.55, 2.55, 2.61, 2.7], "Ni": [2.56, 2.56, 2.58, 2.58, 2.8, 2.98, 3.01]}, "widening_over_the_clean_boundary_A": -0.04, "grains'_slide_from_the_start_A": 0.05, "largest_change_in_a_distance_under_3.5_A_from_the_start_A": 0.05, "guest's_Bader_charge_e": -1.7}, "notes_on_the_results": {"doubts": ["In r²SCAN and PBEsol and LAK this cell or the clean one lacks the second, refined self-consistent run, so their difference is less sure."]}}, {"guests_per_nm2": 4.06, "guests'_spacing_along_their_rows_and_between_those_A": [4.0, 6.1], "doubts": ["Some of these results are doubtful; see the notes after them."], "results": {"r²SCAN": {"specific_resistance_fOhm_m2": 1.49, "conductance_per_fOhm_m2": 0.4108, "perfect_crystal's_ballistic_conductance_per_fOhm_m2": 1.06, "percent_of_channels_reflected": 61.2, "program's_estimate_of_the_k_sum's_error_in_the_conductance_percent": 0.8}, "PBEsol": {"specific_resistance_fOhm_m2": 1.43, "conductance_per_fOhm_m2": 0.4217, "perfect_crystal's_ballistic_conductance_per_fOhm_m2": 1.06, "percent_of_channels_reflected": 60.3, "program's_estimate_of_the_k_sum's_error_in_the_conductance_percent": 0.8}, "LAK": {"specific_resistance_fOhm_m2": 1.56, "conductance_per_fOhm_m2": 0.3988, "perfect_crystal's_ballistic_conductance_per_fOhm_m2": 1.06, "percent_of_channels_reflected": 62.3, "program's_estimate_of_the_k_sum's_error_in_the_conductance_percent": 0.7}}, "clean_boundary's_specific_resistance_fOhm_m2": {"r²SCAN": 1.11, "PBEsol": 1.06, "LAK": 1.18}, "added_resistance_fOhm_m2": {"r²SCAN": 0.37, "PBEsol": 0.37, "LAK": 0.38}, "added_as_percent_of_the_clean": {"r²SCAN": 34, "PBEsol": 35, "LAK": 32}, "agreement": "All 3 methods with a value have it raise the resistance, by 32% to 35%.", "in_r²SCAN": {"guest's_neighbours_within_1.25_times_its_shortest_bonds_A": {"Ni": [2.51, 2.51, 2.57, 2.57, 2.77, 2.85, 3.01, 3.1], "Al": [2.51, 2.55, 2.55, 2.76, 2.77]}, "widening_over_the_clean_boundary_A": -0.15, "grains'_slide_from_the_start_A": 0.24, "largest_change_in_a_distance_under_3.5_A_from_the_start_A": 0.22, "guest's_Bader_charge_e": -1.48}, "notes_on_the_results": {"doubts": ["In r²SCAN and PBEsol and LAK this cell or the clean one lacks the second, refined self-consistent run, so their difference is less sure."]}}], "the_boundary": {"about": "In r²SCAN, for the clean boundary in the periodic bicrystal. A bond joins unlike atoms within 3.1 Å. An atom is disturbed if its neighbours lie, as a root mean square, over a tenth of the shortest bond from their places in either grain.", "lattice_constants_A": [2.864, 2.864, 2.864], "energy_J_m2": 1.198, "excess_volume_A3_per_A2": 0.5, "repeat's_area_A2": 24.6, "the_boundary's_plane_is": "no mirror or glide plane", "disturbed_atoms_per_nm2": 61.0, "net_bonds_missing_per_nm2": 24.4, "shortest_distances_A": {"bicrystal": {"Al–Al": 2.65, "Al–Ni": 2.34, "Ni–Ni": 2.4}, "bulk": {"Al–Al": 2.86, "Al–Ni": 2.48, "Ni–Ni": 2.86}}}, "structure_at_4.06_guests_per_nm2": {"guest's_place_among_the_atoms_between_counted_from_0": 15, "repeat_in_the_plane_A": [[4.05, 0.0, 0.0], [2.025, 6.075, 0.0]], "lower_crystal": {"fills_the_heights_below_A": 4.291, "vectors_A": [[4.05, 0.0, 0.0], [-2.025, 6.075, 0.0], [0.0, -2.7, 0.9546]], "atoms_A": [["Ni", 2.025, 4.904, 4.53], ["Al", 2.025, 4.229, 6.916]]}, "atoms_between_A": [["Ni", 2.025, 4.906, 4.528], ["Al", 4.05, 3.56, 5.01], ["Ni", 2.025, 2.215, 5.485], ["Al", 4.05, 0.857, 5.959], ["Ni", 4.05, 5.592, 6.435], ["Al", 2.025, 4.233, 6.927], ["Ni", 4.05, 2.886, 7.392], ["Al", 2.025, 1.543, 7.861], ["Ni", 4.05, 0.179, 8.352], ["Al", 4.05, 4.928, 8.801], ["Ni", 2.025, 3.544, 9.328], ["Al", 4.05, 2.168, 9.797], ["Ni", 2.025, 0.925, 10.194], ["Al", 2.025, 5.546, 10.784], ["Ni", 4.05, 4.124, 11.01], ["Ru", 2.025, 3.081, 12.059], ["Ni", 4.05, 1.506, 12.182], ["Ni", 2.025, 0.0, 12.374], ["Al", 2.025, 5.468, 13.441], ["Al", 4.05, 3.613, 13.521], ["Al", 2.025, 1.57, 14.069], ["Ni", 2.025, 3.751, 14.995], ["Ni", 4.05, 5.443, 15.087], ["Al", 4.05, 0.298, 15.984], ["Ni", 2.025, 1.669, 16.473], ["Al", 4.05, 3.135, 16.473], ["Ni", 2.025, 4.285, 17.352], ["Al", 4.05, 5.695, 17.73], ["Ni", 4.05, 1.064, 18.249], ["Al", 2.025, 2.362, 18.757], ["Ni", 4.05, 3.71, 19.152], ["Al", 2.025, 5.08, 19.651], ["Ni", 2.025, 0.352, 20.135], ["Al", 4.05, 1.7, 20.632], ["Ni", 2.025, 3.066, 21.107], ["Al", 4.05, 4.401, 21.559], ["Ni", 2.025, 5.739, 22.051], ["Al", 2.025, 1.024, 22.525], ["Ni", 4.05, 2.375, 23.003], ["Al", 2.025, 3.723, 23.487]], "upper_crystal": {"fills_the_heights_above_A": 23.719, "vectors_A": [[-4.05, 0.0, 0.0], [2.025, -6.075, 0.0], [0.0, 2.7, 0.9546]], "atoms_A": [["Ni", 4.05, 1.025, 18.23], ["Al", 4.05, 1.7, 20.617]]}}, "notes_on_the_results": {"doubts": ["Few or none of the search's random starts led straight to this form, so a lower one may well exist."]}, "run_times": ["r²SCAN relaxation between two leads, in our DFT code (70 atoms): 10 s on one H200.", "r²SCAN relaxation of a bicrystal and its third vector, in our DFT code, 2 runs (168 atoms): 56 to 121 s each on 32 vCPUs (AMD EPYC, AMD EPYC 9755).", "r²SCAN relaxation between two leads, in our DFT code, 2 runs (70 to 213 atoms): 103 to 168 s each on 32 vCPUs (AMD EPYC).", "r²SCAN transmission in our DFT code (309 atoms): 147 s on one H100.", "PBEsol transmission in our DFT code (309 atoms): 137 s on one H100.", "LAK transmission in our DFT code (309 atoms): 194 s on one H100.", "r²SCAN transmission in our DFT code, 2 runs (102 atoms): 524 to 1,025 s each on 32 vCPUs (AMD EPYC 9755, Intel Xeon).", "PBEsol transmission in our DFT code, 2 runs (102 atoms): 582 to 922 s each on 32 vCPUs (Intel Xeon).", "LAK transmission in our DFT code, 2 runs (102 atoms): 622 to 718 s each on 32 vCPUs (AMD EPYC, Intel Xeon).", "r²SCAN relaxation of a bicrystal and its third vector, in our DFT code, 2 runs (56 atoms): 34 to 116 s each on 16 vCPUs (Intel Xeon 6975P-C)."]}